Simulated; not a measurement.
{"formula": "Cd4SeS3", "space_group": "Pmn2_1", "property": "point defect", "of": {"defect": "S on Cd's site", "site": ["Cd", "2a", 0, 0.8217, 0.4838]}, "method": {"name": "r²SCAN+rVV10 supercell at one k-point, searched from several starting structures in PBEsol, corrected for its size, and set against HSE06's band edges", "program": "VASP 6.6.1, with our DFT code for the band edges and the permittivity, and pydefect 0.10.1 for the correction"}, "notes": ["Charges from +4 to −2 were calculated, in a supercell of 48 atoms whose images lie 9.9 Å apart. There, at one mean-value k-point, away from Γ, VASP relaxed 29 defect structures with PBEsol, and then, with r²SCAN+rVV10, the best at each charge that the defect held. A relaxation stops, often at its first step in the second functional, once it is predicted to gain under 4 meV more in the first or 8 meV in the second, and that gain is counted. One that runs out of steps may have up to 50 meV left. The size correction (after Kumagai and Oba) uses a static permittivity of 8.8 to 9.4 by axis. Of three sites it is on the one that is lowest at a charge of +4, by 0.06 and 0.25 eV in PBEsol. Its other charges were started only there, and on another site its levels may differ.", "The remaining notes are on the crystal's structure and ground state.", "The gap in r²SCAN+rVV10 is typically 20 to 30% too narrow, by our tests."], "caution": "Some of these results are doubtful; see the notes after them.", "structure": {"cell": {"a": 8.371, "b": 7.25, "c": 6.812}, "sites": [["Cd", "2a", 0, 0.163, 0], ["Cd", "2a", 0, 0.8217, 0.4838], ["Cd", "4b", 0.2439, 0.6624, 0.9828], ["Se", "2a", 0, 0.1649, 0.6116], ["S", "2a", 0, 0.8295, 0.1113], ["S", "4b", 0.2491, 0.3342, 0.1104]], "relaxed_in": "r²SCAN+rVV10", "starting_structure": "a calculated one from the Alexandria database"}, "values": {"host_band_gap_eV": 2.04, "stable_charges": [2, 1, 0, -1, -2], "transition_levels": [{"charges": "+2/+1", "above_valence_band_eV": 0.23, "below_conduction_band_eV": 1.81}, {"charges": "+1/0", "above_valence_band_eV": 0.54, "below_conduction_band_eV": 1.5}, {"charges": "0/-1", "above_valence_band_eV": 1.57, "below_conduction_band_eV": 0.47}, {"charges": "-1/-2", "above_valence_band_eV": 1.78, "below_conduction_band_eV": 0.26}], "formation_energy_with_fermi_level_at_valence_band_top_eV": {"+2": 1.43, "+1": 1.66, "0": 2.21, "-1": 3.78, "-2": 5.56}, "formation_energy_with_fermi_level_in_mid_gap_eV": 2.21, "growth_for_these_energies": {"favours_the_defect": "most", "chemical_potentials_from_elements_at_0_K_eV": {"S": -0.12, "Cd": -1.45}, "in_equilibrium_with": ["elemental Se", "solid CdS from the Materials Project", "solid CdSe from the Materials Project"]}, "opposite_growth": {"chemical_potentials_from_elements_at_0_K_eV": {"S": -1.57, "Cd": 0.0}, "in_equilibrium_with": ["elemental Cd", "solid CdS from the Materials Project"], "adds_to_formation_energy_eV": 2.9}, "unpaired_electrons": {"+2": 0, "+1": 1, "0": 0, "-1": 1, "-2": 0}, "capture_of_a_carrier": {"charge_before": 1, "captures": "electron", "zero_phonon_line_eV": 1.5, "relaxation_energy_eV": 0.57, "mean_phonon_energy_meV": 26, "huang_rhys_factor": 22.1, "classical_barrier_to_nonradiative_capture_eV": 0.38, "emission_peak_if_radiative_eV": 0.93, "emission_width_at_300_K_eV": 0.42}}, "ground_state": {"method": "r²SCAN+rVV10", "program": "our DFT code", "energy_above_hull_meV_per_atom": 2, "magnetic_order": "none"}, "notes_on_the_results": {"notes": ["Aligned by the mean electrostatic potential, HSE06's valence-band top lies 0.34 eV below r²SCAN+rVV10's, and its conduction-band bottom 0.26 eV above r²SCAN+rVV10's, whose gap is 1.45 eV with the supercell's settings. Unless it is said below, a deep level stays put while those edges move, so its depth changes by that edge's shift.", "At a charge of +2, it has 2 S at 2.02 to 2.34 Å and 1 Se at 2.48 Å, where Cd had 3 S at 2.54 Å and 1 Se at 2.64 Å (of which 1 S is now 2.77 Å away). At a charge of +1, with one unpaired electron and 76% of the atoms' spin on one Se and one S, it has 3 S at 2.10 to 2.60 Å, where Cd had 3 S at 2.54 Å and 1 Se at 2.64 Å (of which 1 Se is now 3.01 Å away), and lies 0.4 Å off the site. At a charge of 0, it has 3 S at 2.15 to 2.52 Å, where Cd had 3 S at 2.54 Å and 1 Se at 2.64 Å (of which 1 Se is now 3.35 Å away), and lies 0.9 Å off the site. At a charge of −1, with one unpaired electron and 57% of the atoms' spin on one S, it has 1 S at 2.07 Å, where Cd had 3 S at 2.54 Å and 1 Se at 2.64 Å (of which 1 Se is now 3.41 Å away and 2 S are now 2.83 to 2.97 Å away), and lies 1.2 Å off the site. At a charge of −2, it has 1 S at 2.12 Å and 1 Cd at 2.57 Å, where Cd had 3 S at 2.54 Å and 1 Se at 2.64 Å (of which 1 Se is now 3.63 Å away and 2 S are now 3.04 to 3.45 Å away), and lies 1.7 Å off the site, and one S atom has moved 0.9 Å away from the defect's site.", "These energies put the crystal 2 meV per atom above its competing phases of other formulas, which is within the functional's error, so it is taken as level with them, which narrows the chemical potentials' range or fixes them.", "At a charge of +1 the defect can capture an electron from the conduction-band bottom, which frees 1.50 eV. The atoms then move, by 5.5 amu^½ Å in mass-weighted distance, and give 0.57 eV to phonons, so the emission peaks at 0.93 eV. Of that relaxation, 0.11 eV is the correction for the cell's size, mostly for the ions' polarisation beyond it. The motion and its forces are only those within the cell. By the forces that set off that motion, the phonons' mean energy is 26 meV, and so the Huang–Rhys factor is 22. That makes the band 0.29 eV wide at half its height in the cold, and 0.42 eV at 300 K. The two states' parabolas cross 0.38 eV up, which is the classical barrier to capture without light. Any error in HSE06's gap passes into these energies. Stiff modes rule the phonons' mean energy, so the Huang–Rhys factor is a lower bound. In our tests in GaN, this method's emission peaks were 0.15 to 0.9 eV too low.", "That near the valence-band top, and at so high a charge, (+2/+1) may not lie in the gap at all, given the error of the correction for the cell's size. That near the conduction-band bottom, and at so high a charge, (−1/−2) may not lie in the gap at all, given the error of the correction for the cell's size.", "The level (+2/+1) lies inside r²SCAN's own valence band, and would leave the gap if it moved with that edge to HSE06's. The charge −1 is stable by only 0.11 eV, which is within this method's error, so it may not be stable at all. Only the nearest neighbours are listed, so longer bonds may be left out."], "on_the_method": {"known_error": "This sort of defect wasn't checked systematically, but donors' levels deeper than 0.1 eV were 0.4 eV from measured ones on average, and anion vacancies' 0.6 eV; formation energies were 0.5 eV off for Schottky and Frenkel pairs, nearly all in halides, and a like calculation of neutral oxygen vacancies was 0.8 eV off."}}, "run_times": {"this_property": ["Our DFT code, r²SCAN single point, 2 runs (16 atoms): 15 s (24 k-points) and 40 s (96 k-points) on 4 vCPUs (AMD EPYC).", "Our DFT code, r²SCAN single point with band energies (16 atoms, 24 k-points, bands at 72 k-points): 18 s on 16 vCPUs (AMD EPYC).", "Our DFT code, r²SCAN single point with band energies (16 atoms, 24 k-points, bands at 5 k-points): 21 s on 4 vCPUs (AMD EPYC).", "Our DFT code, HSE06 single point (16 atoms, 36 k-points): 2.8 min on 16 vCPUs (AMD EPYC).", "Our DFT code, r²SCAN single point with band energies (16 atoms, 54 k-points, bands at 4 k-points): 33 s on 4 vCPUs (Intel Xeon Platinum 8259CL).", "Our DFT code, r²SCAN DFPT Γ-point phonons, permittivity and Born charges with their ground state (16 atoms, 36 k-points, 100-point k-mesh for the density and further k-points of its own for the field's response): 7.2 min on 4 vCPUs (Intel Xeon 6975P-C).", "pydefect, finite-size charge corrections, 28 runs: 2 to 4 s each on 4 vCPUs, summing to 60 s.", "Its runs, timed or not, include those on the perfect crystal, and any on an element, but not those behind its hull of competing phases."]}}